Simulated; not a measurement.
{"formula": "PtCu4Au", "space_group": "Pmmm", "property": "optical response and colour of a metal", "method": {"name": "r²SCAN", "program": "dft", "known_error": "In our tests on 21 metals, its reflectance near 633 nm missed the measured one by 4 percentage points in the median, but by 19 to 28 in copper, TiN and AuAl₂, and in an earlier test by 38 in VN."}, "notes": ["The spectrum is that of independent particles, without local fields or spin–orbit coupling. The free electrons' damping isn't calculated, but taken as 0.1 eV. The transitions between bands are smeared by 0.1 eV, and their lifetimes, which would smooth peaks and dips, are left out.", "A reflectance is a flat surface's at normal incidence, and the colour is that of its mirror reflection in daylight. They and ε are means over polarisations. The film is free-standing and has that mean ε, and the sunlight is AM1.5G. The sphere is far smaller than the wavelength, and a value for a range is a mean over photon energy.", "r²SCAN puts the filled d bands of Cu too high, so any transitions from them begin too low, in a true metal by some tenths of an eV.", "The lowest plasmon is taken as the first energy at which ε₁ rises through zero with an ε₂ under 2, or under 5 if that zero is sharp."], "structure": {"cell": {"a": 2.752, "b": 3.565, "c": 8.086}, "sites": [["Pt", "1a", 0, 0, 0], ["Cu", "2q", 0, 0, 0.3213], ["Cu", "2t", 0.5, 0.5, 0.1663], ["Au", "1h", 0.5, 0.5, 0.5]], "relaxed_in": "r²SCAN", "starting_structure": "a calculated one from the Alexandria database"}, "values": {"unscreened_plasma_energy_of_free_electrons_eV": 6.38, "least_unscreened_plasma_energy_over_polarisations_eV": 6.3, "polarisation_of_plasmon_and_onset": "none, as they are those of the mean ε", "lowest_plasmon_eV": null, "interband_onset_eV": null, "reflectance_percent": {"450 nm": 57, "550 nm": 64, "633 nm": 65, "650 nm": 65}, "permittivity_at_633_nm": {"ε1": -9.7, "ε2": 16}, "interband_ε2": {"0.5 eV": 88, "0.75 eV": 59, "1 eV": 30, "1.25 eV": 21, "1.5 eV": 18, "2 eV": 16, "3 eV": 9.0, "5 eV": 5.5}, "plasmonic_quality_−ε1/ε2_at_633_nm": 0.59, "colour_CIELAB": {"L*": 84, "a*": -1, "b*": 6, "C*": 6}, "sunlight_absorbed_by_an_opaque_piece_percent": 29, "daylight_through_a_10_nm_film_percent": 28, "width_of_hyperbolic_range_eV": 0.0, "absorption_of_a_small_sphere_in_water_um2_per_um3": {"400 to 700 nm": 21, "700 to 1350 nm": 4.1}, "mean_interband_ε2_from_800_to_2500_nm": 39}, "ground_state": {"method": "r²SCAN", "program": "dft", "energy_above_hull_meV_per_atom": 30, "magnetic_order": "none"}, "notes_on_the_results": {"notes": ["The free electrons' plasma energy is 6.38 eV (6.3 along a, 6.5 along b and 6.3 along c). The mean ε₁ first rises through zero at 7.13 eV, but with an ε₂ of 3.6 that is too damped to count as a plasmon. With such a loss a zero counts only if its width is under a fifth of its energy, and this one's width is more than that energy. The mean ε has no plasmon up to 24 eV.", "The mean ε₂ of the transitions between bands is already over 1 at 0.3 eV, the lowest energy that is looked at, so no onset is given.", "At 633 nm, depending on the polarisation, it reflects 61% along a, 66% along b and 68% along c, a contrast of 8 points by the unrounded values.", "The absorption of a small sphere of it in water has no strong, clear peak between 0.5 and 5 eV, but rises to 77 μm² per μm³ by 5 eV. The sphere's plasmon needs ε₁ near −3.5 and a small ε₂.", "From 6.80 eV to 8 eV, the highest that is looked at, ε₁ is negative for one polarisation and positive for another. But to count as hyperbolic it has to be larger in size than ε₂ in both, and no such range is 0.05 eV wide. Within that stretch it comes nearest at 7.88 eV, where ε is −0.38 + 3.4i along a, 0.14 + 3.7i along b and 0.37 + 3.2i along c."]}, "run_times": {"this_property": ["r²SCAN single point with independent-particle optics (6 atoms, 720 k-points, 360-point k-mesh for the optics, 91 bands, k·p interpolation between the k-points): 88 s on 4 vCPUs (AMD EPYC)."]}}